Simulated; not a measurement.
{"formula": "Tl3La3NpS8", "space_group": "R-3m", "property": "electric field gradients and quadrupole couplings", "method": {"name": "r²SCAN+rVV10", "program": "dft", "known_error": "In our tests on 74 crystals, none a known magnet or with a U, 83 quadrupole couplings lay typically 10% from the measured ones, but small ones can be far off, and in four salts with nearly degenerate d orbitals Fe's Mössbauer splittings were mostly 1.6 to 3 times too large."}, "notes": ["The gradients are for atoms at rest. Vzz is the tensor's principal value of largest size. A coupling is the size of eQVzz/h, for the isotope's tabulated quadrupole moment Q (Stone, IAEA, INDC(NDS)-0833, 2021). A site's number counts its element's sites in the structure's order.", "Spin–orbit coupling is left out, which can move the gradients at and beside Tl and Np. In our tests it moved some heavy elements' by next to nothing, and Bi's in Bi₂Se₃ by over half.", "We haven't compared a gradient at Tl with measurement, so the known error doesn't cover it.", "The gradients are those of the magnetic state, whose order, uneven filling of the orbitals or slight distortion can give a site a gradient or an asymmetry that the structure's symmetry forbids. Where it makes a site's atoms differ, the largest is given. An NQR line leaves out the hyperfine field of that order, which would split it.", "The remaining notes are on the crystal's structure and ground state.", "A partly filled 5f shell has several states in r²SCAN, and a calculation can end in one that is up to 0.1 eV per atom above the lowest, with another gap and another ranking of the magnetic orders.", "The ground state's moments on neptunium are the spins alone, without the orbital moments that spin–orbit coupling brings. The real moments on neptunium, and their order, may be quite different, or they may vanish.", "r²SCAN puts the filled 5f levels of neptunium too high and the empty ones too low, so the real gap may be much wider than r²SCAN's.", "With spin–orbit coupling a gap in r²SCAN+rVV10 is usually too narrow, so it needn't be nearer the real one than the gap without.", "r²SCAN+rVV10 can choose the wrong magnetic order, or give one to a crystal that really has none."], "caution": "The crystal's structure or ground state is in some doubt; see the notes after the results.", "values": {"sites": {"Tl": {"Vzz_1e21_V_per_m2": -6.15, "asymmetry": 0.05}, "La": {"Vzz_1e21_V_per_m2": 7.95, "asymmetry": 0.27, "Vzz_axis": "at 73° to its shortest bond (to S)", "isotope": "139La", "quadrupole_coupling_size_MHz": 39.6, "highest_NQR_line_MHz": 8.43}, "Np": {"Vzz_1e21_V_per_m2": null}, "S1": {"Vzz_1e21_V_per_m2": 1.54, "asymmetry": 0.0, "isotope": "33S", "quadrupole_coupling_size_MHz": 2.59, "highest_NQR_line_MHz": 1.29}, "S2": {"Vzz_1e21_V_per_m2": 1.1, "asymmetry": 0.26, "isotope": "33S", "quadrupole_coupling_size_MHz": 1.85, "highest_NQR_line_MHz": 0.937}}}, "structure": {"cell": {"a": 8.42, "c": 22.11}, "sites": [["Tl", "9d", 0.5, 0, 0.5], ["La", "9e", 0.5, 0, 0], ["Np", "3a", 0, 0, 0], ["S", "6c", 0, 0, 0.2641], ["S", "18h", 0.1568, 0.8432, 0.0662]], "relaxed_in": "r²SCAN+rVV10", "starting_structure": "a calculated one from the Alexandria database"}, "ground_state": {"method": "r²SCAN+rVV10", "program": "dft", "energy_above_hull_meV_per_atom": 64, "magnetic_order": "antiferromagnetic", "kind_of_order_is_decided_in_this_method": false}, "notes_on_the_results": {"notes": ["In 10²¹ V/m², Vzz comes out as +15.2 (asymmetry 0.01) at Np. That isn't given as a value, since the f shell may be partly filled, and this calculation can't be relied on for which of its orbitals are filled.", "The remaining notes are on the crystal's structure and ground state.", "The magnetic order is undecided, since the lowest states are too close to rank with confidence.", "The ground state's band edges weren't searched for again with spin–orbit coupling, so its gap with that may be too wide."]}, "run_times": {"this_property": ["r²SCAN+rVV10 single point with electric field gradients (30 atoms, 64 k-points, spin-polarised): 3.4 min on 16 vCPUs (Intel Xeon)."]}}